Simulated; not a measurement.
{"formula": "C17H13IN2O2Pd", "space_group": "P-1", "property": "Bader charges", "method": {"name": "r²SCAN+rVV10, with Bader's analysis of the density", "program": "our DFT code", "known_error": "In our tests on over 100 crystals, our DFT code's and VASP's mean charges of an element differed by 0.01 e in the median, and by about 0.3 e at most, in perchlorates, where our DFT code's match a calculation with all the electrons."}, "notes": ["Sites are numbered by element in the order of the structure's list, and are given only where an element's atoms differ by 0.05 e or more.", "A Bader charge is not an oxidation state: in a salt it's usually smaller, and in an alloy it also counts how the atoms share the space.", "Our own script averages the atoms' charges, and gives any maximum of the density on a bond between two like atoms of a non-metal or metalloid to those atoms.", "The values leave out spin–orbit coupling.", "The remaining notes are on the crystal's structure and ground state.", "In a crystal of molecules, the gap in r²SCAN+rVV10 was typically 35 to 45% narrower than by G₀W₀ in our tests."], "structure": {"cell": {"a": 8.476, "b": 9.095, "c": 10.897, "alpha": 74.67, "beta": 92.79, "gamma": 77.47}, "sites": [["N", "2i", 0.0459, 0.0164, 0.2217], ["N", "2i", 0.0703, 0.813, 0.6227], ["H", "2i", 0.0549, 0.6369, 0.5402], ["H", "2i", 0.1218, 0.3311, 0.8216], ["H", "2i", 0.1189, 0.7369, 0.0696], ["H", "2i", 0.1221, 0.442, 0.0779], ["H", "2i", 0.14, 0.6476, 0.8799], ["H", "2i", 0.2186, 0.9592, 0.1034], ["H", "2i", 0.2503, 0.1694, 0.6871], ["H", "2i", 0.2909, 0.6662, 0.4165], ["H", "2i", 0.3468, 1.032, 0.5825], ["H", "2i", 0.3785, 0.6027, 0.7574], ["H", "2i", 0.4112, 0.6444, 0.1724], ["H", "2i", 0.4349, 0.9382, 0.8919], ["H", "2i", 0.4349, 0.8733, 0.4343], ["Pd", "2i", 0.1431, 0.1845, 0.2767], ["C", "2i", 0.0575, 0.804, 0.1294], ["C", "2i", 0.0755, 0.2326, 0.8109], ["C", "2i", 0.0848, 0.0175, 0.7201], ["C", "2i", 0.1143, 0.9291, 0.1479], ["C", "2i", 0.123, 0.7232, 0.5468], ["C", "2i", 0.1477, 0.1417, 0.7357], ["C", "2i", 0.1508, 0.9217, 0.6367], ["C", "2i", 0.2226, 0.4243, 0.0211], ["C", "2i", 0.2335, 0.5389, 0.9119], ["C", "2i", 0.2546, 0.7401, 0.4784], ["C", "2i", 0.2844, 0.9441, 0.5713], ["C", "2i", 0.3326, 0.1617, 0.1813], ["C", "2i", 0.3418, 0.2828, 0.0637], ["C", "2i", 0.3353, 0.8539, 0.4896], ["C", "2i", 0.3662, 0.5131, 0.8422], ["C", "2i", 0.4752, 0.2586, 0.9918], ["C", "2i", 0.485, 0.3744, 0.8808], ["O", "2i", 0.4046, 0.8723, 0.9715], ["O", "2i", 0.4418, 0.0394, 0.218], ["I", "2i", 0.2587, 0.3794, 0.3712]], "relaxed_in": "r²SCAN+rVV10", "starting_structure": "a measured one from the Crystallography Open Database"}, "values": {"mean_charges_e": {"N": -1.29, "H": 0.13, "Pd": 0.48, "C": 0.19, "O": -1.21, "I": -0.41}, "charges_of_unlike_sites_e": {"H1": 0.1, "H2": 0.1, "H3": 0.09, "H4": 0.06, "H5": 0.05, "H6": 0.13, "H7": 0.09, "H8": 0.08, "H9": 0.09, "H10": 0.07, "H11": 0.07, "H12": 0.64, "H13": 0.1, "C1": -0.01, "C2": -0.01, "C3": 0.5, "C4": 0.52, "C5": 0.52, "C6": -0.01, "C7": 0.51, "C8": -0.05, "C9": -0.04, "C10": -0.01, "C11": -0.01, "C12": 0.84, "C13": -0.03, "C14": -0.01, "C15": -0.04, "C16": 0.58, "C17": -0.01}, "mean_basin_volumes_Å3": {"N": 12.3, "H": 5.9, "Pd": 19.1, "C": 10.4, "O": 17.3, "I": 48.8}}, "ground_state": {"method": "r²SCAN+rVV10", "program": "our DFT code", "energy_above_hull_meV_per_atom": 220, "magnetic_order": "none"}, "notes_on_the_results": {"notes": ["The basins leave out 3% of the cell, where the density is under 0.001 electrons per bohr³."]}, "run_times": {"this_property": ["Our DFT code, r²SCAN+rVV10 single point with Bader charges (72 atoms, 60 k-points): 1.9 min on 16 vCPUs (Intel Xeon)."]}}